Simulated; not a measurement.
{"reaction": "In(allyl) → In + allyl", "what": "Loss of allyl from (allyl)indium as a radical, in the gas", "ligands": {"allyl": "allyl"}, "about": "Each species is calculated as one uncharged molecule in vacuum, in its lowest form found, whatever its form in a real solid, liquid or vapour. Molecules are chosen to fill series, and some have never been made.", "series": ["Loss of allyl from M(allyl) as a radical, in the gas", "Loss of X from InX as a radical, in the gas"], "method": {"program": "The DFT code, in Gaussian basis sets, with all electrons and scalar relativity (X2C).", "structures": "Shapes, conformers and spins were searched with the learned potential OrbMol-v2. The lowest few of each spin were then relaxed in PBE0-D3(BJ), which also gave the harmonic vibrations. That used x2c-TZVPPall on C and H, and the energies' basis on other atoms.", "energies": "Single points on those structures, each with a search for lower electronic states, in x2c-TZVPPall (quadruple zeta from K on) with added diffuse functions, and with no counterpoise correction. Open shells are unrestricted, and so is a singlet where that lowers it. Each species has the spin that is lowest in ωB97M-V, which is the main method. ωB97M(2) is a double hybrid.", "CCSD(T)": "On restricted Hartree–Fock orbitals, in x2c-TZVPPall, plus MP2's change on going to x2c-QZVPPall with added diffuse functions. Hf to Hg instead have cc-pwCVTZ-PP and cc-pwCVQZ-PP, with core potentials. The valence is correlated, with any shells just under it, and the rest is frozen. It isn't extrapolated to a complete basis. Where CCSD(T)'s reference wasn't Hartree–Fock's lowest determinant, both runs of MP2 kept that reference, by maximum overlap. ", "thermal_terms": "An ideal gas at 1 bar, of rigid rotors with PBE0-D3(BJ)'s unscaled harmonic vibrations. The entropy of modes under about 100 cm⁻¹ is damped by Grimme's formula. Only one conformer counts, so entropies and free energies of floppy molecules are rough. All the methods share these terms, and the spin–orbit shift.", "charges_and_bond_orders": "Intrinsic charges and spin populations come from the DFT code's own form of intrinsic atomic orbitals, and bond orders are Wiberg–Mayer indices in similar orbitals.", "spin_orbit_coupling": "Only degenerate radicals' first-order lowering is counted, from their PBE0 orbitals, or for a free atom from the DFT code's built-in PBE atom."}, "check_against_measurements": "This reaction counts as unchecked, as the check had too few cases like it. On 36 measured main-group bond enthalpies (nearly all to H, halogens or alkyls, and none of them to Ga or In), ωB97M-V is off by a mean of 10 kJ/mol (3.1%), and passes the marks that were set beforehand.", "check_of_the_search": "Of 139 random reactions that were searched again, with 2.5 times the effort and other random starts, 0 of 263 species and 2 of 32 saddles came out over 4 kJ/mol lower. The largest fall in a barrier was 41 kJ/mol (13%). The reaction enthalpies moved by a mean of 0.1 kJ/mol (0.04%). That leaves out 1 whose repeat hadn't ended.", "doubts": ["In has a degenerate ground state, whose spin–orbit lowering (about 19 kJ/mol to first order) is treated only roughly, and may be missed in part or wholly. Every method shares that error.", "Some of these results are doubtful; see the notes after them."], "products_less_reactants": {"enthalpy_at_298_K_kJ_per_mol": {"ωB97M-V": 181.3, "PBE0-D3(BJ)": 178.7, "r²SCAN-D4": 175.0, "ωB97M(2)": 188.8, "CCSD(T)": 183.2}, "agreement": "The 5 values agree on its sign. They span 14 kJ/mol, or 8% of ωB97M-V's.", "its_parts_kJ_per_mol": {"ωB97M-V electronic energy": 202.7, "spin–orbit shift": -18.9, "PBE0-D3(BJ) zero-point energy": -5.0, "heating to 298 K": 2.4}, "PBE0-D3(BJ)_entropy_at_298_K_J_per_mol_K": 116, "ωB97M-V_Gibbs_energy_at_1_bar_kJ_per_mol": {"298 K": 147, "500 K": 123, "700 K": 100}, "D3(BJ)_dispersion's_part_of_PBE0's_value_kJ_per_mol": 6.9}, "the_broken_bond_in_PBE0-D3(BJ)": {"ligand": "allyl", "binds": "by 3 of its 3 possible donor atoms", "distances_Å": {"In–C": [2.539, 2.539, 2.541]}, "sum_of_those_bonds'_orders": 1.12, "ligand's_intrinsic_charge_e": -0.36, "ligand's_Bader_charge_e": -0.52, "electronic_energy_to_part_the_unrelaxed_fragments_kJ_per_mol": 221, "their_relaxation_afterwards_kJ_per_mol": {"the rest": 0, "the ligand": -21}}, "ceilings_on_the_rate": {"method": "A rough ceiling, as no path was searched: the equilibrium constant, times the rate at which the two products would rejoin if every collision of hard spheres 5 Å across did so, and at most kT/h. A barrier to rejoining, a change of spin or the need to line up makes the real rate lower, perhaps by powers of ten. It's the forward rate alone, in the high-pressure limit, so a small molecule at a reactor's pressure can be far slower, and a surface far faster. The rates aren't checked against measurements, and an error of 10 kJ/mol changes one 8-fold at 300 °C. The methods share their entropies, whose error can be tenfold too, and isn't in the spread.", "200 °C": {"log10_of_the_rate_per_s": {"ωB97M-V": -4.1, "PBE0-D3(BJ)": -3.8, "r²SCAN-D4": -3.4, "ωB97M(2)": -4.9, "CCSD(T)": -4.3}, "spread_across_methods_in_powers_of_ten": 1.5, "in_ωB97M-V": {"set_by": "the products' parting", "ΔH_kJ_per_mol": 181, "log10_of_the_prefactor_of_exp(−ΔH/RT)_per_s": 15.9}}, "300 °C": {"log10_of_the_rate_per_s": {"ωB97M-V": -0.6, "PBE0-D3(BJ)": -0.4, "r²SCAN-D4": -0.1, "ωB97M(2)": -1.3, "CCSD(T)": -0.8}, "spread_across_methods_in_powers_of_ten": 1.3, "in_ωB97M-V": {"set_by": "the products' parting", "ΔH_kJ_per_mol": 181, "log10_of_the_prefactor_of_exp(−ΔH/RT)_per_s": 15.9}}, "400 °C": {"log10_of_the_rate_per_s": {"ωB97M-V": 1.8, "PBE0-D3(BJ)": 2.0, "r²SCAN-D4": 2.3, "ωB97M(2)": 1.2, "CCSD(T)": 1.6}, "spread_across_methods_in_powers_of_ten": 1.1, "in_ωB97M-V": {"set_by": "the products' parting", "ΔH_kJ_per_mol": 181, "log10_of_the_prefactor_of_exp(−ΔH/RT)_per_s": 15.8}}}, "species": [{"species": "In(allyl)", "name": "(allyl)indium", "formula": "C3H5In", "spin": "singlet", "spins_tried": ["singlet", "triplet"], "starts_relaxed": {"by the learned potential": 30, "by DFT, until clearly higher": 3}, "in_PBE0-D3(BJ)": {"bonds_to_the_centre": [{"ligand": "allyl", "count": 1, "binds": "by 3 of its 3 possible donor atoms", "distances_Å": {"In–C": [2.539, 2.539, 2.541]}, "sum_of_those_bonds'_orders": 1.12, "ligand's_intrinsic_charge_e": -0.36}], "centre's_charge_e": {"intrinsic": 0.36, "Bader": 0.52}, "dipole_moment_D": 0.72, "highest_filled_level_eV": -5.64, "orbital_gap_eV": 4.09, "zero_point_energy_kJ_per_mol": 178.8, "entropy_at_298_K_J_per_mol_K": 316, "strongest_harmonic_infrared_bands_[cm⁻¹,km/mol]": [[256, 33], [724, 50], [817, 82], [1048, 25], [1563, 48]], "atoms_Å": "In 0.000 0.000 0.000; C -0.210 -0.841 -2.387; C 0.047 -1.969 -1.606; C -0.693 -2.391 -0.502; H 0.463 -0.568 -3.187; H -1.225 -0.460 -2.474; H 1.035 -2.413 -1.719; H -0.372 -3.248 0.073; H -1.750 -2.143 -0.427"}}, {"species": "In", "name": "indium atom", "formula": "In", "spin": "doublet", "⟨S²⟩_in_ωB97M-V": 0.753, "spins_tried": ["doublet", "quartet"], "in_PBE0-D3(BJ)": {"centre's_intrinsic_spin_population": 1.0, "dipole_moment_D": 0.0, "highest_filled_level_eV": -3.6, "orbital_gap_eV": 1.68, "zero_point_energy_kJ_per_mol": 0.0, "entropy_at_298_K_J_per_mol_K": 174, "atoms_Å": "In 0.000 0.000 0.000"}}, {"species": "allyl", "name": "allyl radical", "formula": "C3H5", "smiles": "[CH2]C=C", "spin": "doublet", "⟨S²⟩_in_ωB97M-V": 0.783}], "notes_on_the_results": {"doubts": ["The DFT code warned of allyl in CCSD(T) (reference not lowest), so that method's value is less sure."]}, "run_times": ["search over shapes, conformers and spins, with the learned potential OrbMol-v2, 2 runs (8 to 9 atoms): 24 to 29 s each on 4 vCPUs (AMD EPYC).", "PBE0-D3(BJ) relaxations and vibrations, in the DFT code, 3 runs (1 to 9 atoms): 20 to 130 s each on 4 vCPUs (AMD EPYC).", "single points in four functionals, with PBE0's charges and bond orders, in the DFT code, 3 runs (1 to 9 atoms): 14 to 91 s each on 4 vCPUs (AMD EPYC).", "PBE0 single points without and with spin–orbit coupling, in the DFT code, 3 runs (1 to 9 atoms): 6 to 11 s each on 4 vCPUs (AMD EPYC).", "CCSD(T) in a triple-zeta basis, and MP2 in a quadruple-zeta one, in the DFT code, 3 runs (8 to 9 atoms): 27 to 36 s each on 8 vCPUs (AMD EPYC).", "CCSD(T) in a triple-zeta basis, and MP2 in a quadruple-zeta one, in the DFT code (1 atoms): 14 s on 4 vCPUs (AMD EPYC).", "PBE0-D3(BJ) single points of the two unrelaxed fragments, in the DFT code (1 atoms): 7 s on 4 vCPUs (AMD EPYC)."]}